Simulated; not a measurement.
{"formula": "FePO4", "space_group": "P6_422", "property": "magnetic ground state among collinear orders", "method": {"name": "r²SCAN+U (U = 2.5 eV on Fe)", "program": "dft", "known_error": "On oxides and halides with a U in our tests, it told rightly whether a magnet has a net moment or is an antiferromagnet in 158 of 184, missed measured ordered moments by 0.3 μB on average, and gave an order to 10 of 11 that really have none. Its competing phases and elements may have used one too. Put on one zero, their energies agreed within 0.13 meV per atom in nine of ten, but about one magnetic run in fifty ended in another state."}, "notes": ["The moments are spins alone, and a site's is that within a sphere whose radius is about 0.4 of its atom's shortest bond.", "A real form can lie above another if it is made at high pressure or temperature. DFT can also misrank two forms, as r²SCAN puts rutile above anatase, and hcp Co above bcc.", "In our tests on oxides, the gap in r²SCAN with a U missed measured ones by 0.5 eV on average, and was about as often too wide as too narrow."], "caution": "Some of these results are doubtful; see the notes after them.", "values": {"magnetic_order": "antiferromagnetic", "kind_of_order_is_decided_in_this_method": true, "net_moment_μB_per_formula_unit": 0.0, "site_moments_μB": {"Fe": [3.85, -3.85], "O": [0.1, -0.1]}, "list_of_orders": [{"order": "the ground state's order (spins opposed in all of the Fe–Fe pairs at 4.74 Å and none at 5.33 Å)", "energy_meV_per_magnetic_atom": -25}, {"order": "spins opposed in 1/3 of the Fe–Fe pairs at 4.74 Å and 2/3 at 5.33 Å", "energy_meV_per_magnetic_atom": -21}, {"order": "spins opposed in 2/3 of the Fe–Fe pairs at 4.74 Å and none at 5.33 Å", "energy_meV_per_magnetic_atom": -16.8}, {"order": "spins opposed in 2/3 of the Fe–Fe pairs at 4.74 Å and 2/3 at 5.33 Å", "energy_meV_per_magnetic_atom": -16.1}, {"order": "parallel spins", "energy_meV_per_magnetic_atom": 0}]}, "structure": {"cell": {"a": 5.327, "c": 11.759}, "sites": [["Fe", "3c", 0.5, 0, 0], ["P", "3d", 0.5, 0, 0.5], ["O", "12k", 0.1867, 0.4225, 0.7589]], "relaxed_in": "r²SCAN+U (U = 2.5 eV on Fe)", "starting_structure": "a calculated one from the Materials Project"}, "ground_state": {"method": "r²SCAN+U", "program": "dft", "energy_above_hull_meV_per_atom": 39}, "notes_on_the_results": {"notes": ["By their coarse meshes of k-points, the list's energies can be several meV off.", "The crystal lies 39 meV per atom above another structure of this formula, one from the Materials Project in space group P-1.", "Another structure of this formula, a measured one (COD 1518115) in space group P3_121, lies 23 meV per atom below the crystal.", "Spins are opposed in all of the Fe–Fe pairs at 4.74 Å and in none at 5.33 Å. The spins form alternating (001) layers, 3.9 Å apart.", "This is the lowest state found from six collinear starts. The list's distances and energies, per Fe, are from rougher runs with fewer k-points, on the structure relaxed from parallel spins. With the full k-points, and relaxed only where that promised a gain, this state lies 25 meV per Fe below parallel spins. Relaxing this order promised next to no gain, so its structure is the one to which the parallel start relaxed. The list leaves out the state without moments, which lies at +4396."]}}